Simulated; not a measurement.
{"formula": "Nb3Ni3C", "space_group": "Fd-3m", "property": "shifts of the vibrations at Γ with pressure", "method": {"name": "harmonic modes at Γ, from force constants by displacements in r²SCAN, in cells with 2% less and more volume, with the shape and atoms relaxed, in the same magnetic order", "program": "The DFT code, with our own scripts for the modes and their slopes", "known_error": "In our only test on a metal, Sb, the slope was nearly twice the measured one, while in 14 insulators without moments, half of 62 measured slopes, all under 10 cm⁻¹ per GPa, were met within 0.4."}, "notes": ["A Grüneisen parameter is −d ln ν/d ln V, and a slope is that times the frequency over the bulk modulus, both at zero pressure and 0 K.", "In our tests, two codes' Grüneisen parameters differed by up to 0.15 for lines above 170 cm⁻¹, and mostly by up to 0.4 for those from 90 to 150, and none under 90 was compared. For a line near 90 cm⁻¹ that pressure softens fast, they were −5.9 and −4.4.", "In our tests on 20 non-magnetic metals in r²SCAN, 1.5 times the k-points along each axis changed the highest line's Grüneisen parameter by 3% or less in 18, and by 10 and 14% in the other two.", "The k-points can move a metal's low modes far: in our tests a denser mesh raised one by half in one metal, and made a large imaginary one real in another."], "caution": "Some of these results are doubtful; see the notes after them.", "values": {"highest_mode_slope_cm-1_per_GPa": 2.9, "highest_mode_gruneisen_parameter": 0.94, "least_gruneisen_parameter_of_modes_from_50_cm-1": null, "modes": [{"frequency_cm-1": 72, "symmetry": "Eu", "allowed_in": "neither Raman nor infrared", "gruneisen_parameter": 1.4, "slope_cm-1_per_GPa": 0.5, "kinetic_energy_and_motion": "Nb 93%"}, {"frequency_cm-1": 82, "symmetry": "T1u", "allowed_in": "infrared", "gruneisen_parameter": -2.6, "slope_cm-1_per_GPa": -1.0, "kinetic_energy_and_motion": "Nb 91%"}, {"frequency_cm-1": 98, "symmetry": "T2u", "allowed_in": "neither Raman nor infrared", "gruneisen_parameter": 2.5, "slope_cm-1_per_GPa": 1.1, "kinetic_energy_and_motion": "Ni 56%, Nb 43%"}, {"frequency_cm-1": 117, "symmetry": "Eu", "allowed_in": "neither Raman nor infrared", "gruneisen_parameter": 2.0, "slope_cm-1_per_GPa": 1.0, "kinetic_energy_and_motion": "Ni 97%"}, {"frequency_cm-1": 118, "symmetry": "A1g", "allowed_in": "Raman", "gruneisen_parameter": null, "slope_cm-1_per_GPa": null, "kinetic_energy_and_motion": "Nb 100%"}, {"frequency_cm-1": 120, "symmetry": "T1g", "allowed_in": "neither Raman nor infrared", "gruneisen_parameter": 1.4, "slope_cm-1_per_GPa": 0.8, "kinetic_energy_and_motion": "Nb 93%"}, {"frequency_cm-1": 122, "symmetry": "A2u", "allowed_in": "neither Raman nor infrared", "gruneisen_parameter": -1.8, "slope_cm-1_per_GPa": -1.0, "kinetic_energy_and_motion": "Nb 94%"}, {"frequency_cm-1": 124, "symmetry": "T2g", "allowed_in": "Raman", "gruneisen_parameter": 2.8, "slope_cm-1_per_GPa": 1.6, "kinetic_energy_and_motion": "Nb 84%, Ni 16%"}, {"frequency_cm-1": 125, "symmetry": "Eg", "allowed_in": "Raman", "gruneisen_parameter": 1.1, "slope_cm-1_per_GPa": 0.6, "kinetic_energy_and_motion": "Nb 94%"}, {"frequency_cm-1": 130, "symmetry": "T2u", "allowed_in": "neither Raman nor infrared", "gruneisen_parameter": 1.5, "slope_cm-1_per_GPa": 0.9, "kinetic_energy_and_motion": "Nb 50%, Ni 49%"}, {"frequency_cm-1": 140, "symmetry": "T1u", "allowed_in": "infrared", "gruneisen_parameter": 2.5, "slope_cm-1_per_GPa": 1.6, "kinetic_energy_and_motion": "Ni 82%, Nb 18%"}, {"frequency_cm-1": 145, "symmetry": "T2g", "allowed_in": "Raman", "gruneisen_parameter": -0.6, "slope_cm-1_per_GPa": -0.4, "kinetic_energy_and_motion": "Nb 67%, Ni 33%"}, {"frequency_cm-1": 151, "symmetry": "T1u", "allowed_in": "infrared", "gruneisen_parameter": 0.9, "slope_cm-1_per_GPa": 0.6, "kinetic_energy_and_motion": "Ni 55%, Nb 41%"}, {"frequency_cm-1": 181, "symmetry": "T1g", "allowed_in": "neither Raman nor infrared", "gruneisen_parameter": 1.18, "slope_cm-1_per_GPa": 1.0, "kinetic_energy_and_motion": "Nb 98%"}, {"frequency_cm-1": 192, "symmetry": "A2u", "allowed_in": "neither Raman nor infrared", "gruneisen_parameter": 2.0, "slope_cm-1_per_GPa": 1.8, "kinetic_energy_and_motion": "Ni 96%"}, {"frequency_cm-1": 193, "symmetry": "T1g", "allowed_in": "neither Raman nor infrared", "gruneisen_parameter": 2.15, "slope_cm-1_per_GPa": 1.9, "kinetic_energy_and_motion": "Ni 91%"}, {"frequency_cm-1": 195, "symmetry": "T1u", "allowed_in": "infrared", "gruneisen_parameter": 1.81, "slope_cm-1_per_GPa": 1.6, "kinetic_energy_and_motion": "Nb 72%, Ni 25%"}, {"frequency_cm-1": 196, "symmetry": "Eg", "allowed_in": "Raman", "gruneisen_parameter": 2.68, "slope_cm-1_per_GPa": 2.4, "kinetic_energy_and_motion": "Ni 94%"}, {"frequency_cm-1": 197, "symmetry": "T2g", "allowed_in": "Raman", "gruneisen_parameter": 1.66, "slope_cm-1_per_GPa": 1.5, "kinetic_energy_and_motion": "Ni 69%, Nb 31%"}, {"frequency_cm-1": 205, "symmetry": "T2g", "allowed_in": "Raman", "gruneisen_parameter": 2.4, "slope_cm-1_per_GPa": 2.2, "kinetic_energy_and_motion": "Ni 82%, Nb 18%"}, {"frequency_cm-1": 207, "symmetry": "T1u", "allowed_in": "infrared", "gruneisen_parameter": 2.31, "slope_cm-1_per_GPa": 2.2, "kinetic_energy_and_motion": "Ni 92%"}, {"frequency_cm-1": 213, "symmetry": "A1g", "allowed_in": "Raman", "gruneisen_parameter": 2.21, "slope_cm-1_per_GPa": 2.1, "kinetic_energy_and_motion": "Ni 100%"}, {"frequency_cm-1": 215, "symmetry": "T2u", "allowed_in": "neither Raman nor infrared", "gruneisen_parameter": 1.14, "slope_cm-1_per_GPa": 1.1, "kinetic_energy_and_motion": "Nb 90%"}, {"frequency_cm-1": 235, "symmetry": "T2u", "allowed_in": "neither Raman nor infrared", "gruneisen_parameter": 2.67, "slope_cm-1_per_GPa": 2.9, "kinetic_energy_and_motion": "Ni 93%"}, {"frequency_cm-1": 241, "symmetry": "Eu", "allowed_in": "neither Raman nor infrared", "gruneisen_parameter": 2.71, "slope_cm-1_per_GPa": 3.0, "kinetic_energy_and_motion": "Ni 97%"}, {"frequency_cm-1": 259, "symmetry": "A2u", "allowed_in": "neither Raman nor infrared", "gruneisen_parameter": 2.39, "slope_cm-1_per_GPa": 2.8, "kinetic_energy_and_motion": "Ni 99%"}, {"frequency_cm-1": 279, "symmetry": "T2g", "allowed_in": "Raman", "gruneisen_parameter": 1.1, "slope_cm-1_per_GPa": 1.4, "kinetic_energy_and_motion": "Nb 100%"}, {"frequency_cm-1": 284, "symmetry": "T1u", "allowed_in": "infrared", "gruneisen_parameter": 2.06, "slope_cm-1_per_GPa": 2.7, "kinetic_energy_and_motion": "Ni 100%"}, {"frequency_cm-1": 593, "symmetry": "T1u", "allowed_in": "infrared", "gruneisen_parameter": 0.43, "slope_cm-1_per_GPa": 1.2, "kinetic_energy_and_motion": "C 92%; stretches Nb–C"}, {"frequency_cm-1": 611, "symmetry": "T2u", "allowed_in": "neither Raman nor infrared", "gruneisen_parameter": 1.09, "slope_cm-1_per_GPa": 3.0, "kinetic_energy_and_motion": "C 90%; stretches Nb–C"}, {"frequency_cm-1": 644, "symmetry": "A2u", "allowed_in": "neither Raman nor infrared", "gruneisen_parameter": 0.36, "slope_cm-1_per_GPa": 1.1, "kinetic_energy_and_motion": "C 99%; stretches Nb–C"}, {"frequency_cm-1": 662, "symmetry": "T1u", "allowed_in": "infrared", "gruneisen_parameter": 0.89, "slope_cm-1_per_GPa": 2.7, "kinetic_energy_and_motion": "C 97%; stretches Nb–C"}, {"frequency_cm-1": 676, "symmetry": "Eu", "allowed_in": "neither Raman nor infrared", "gruneisen_parameter": 0.94, "slope_cm-1_per_GPa": 2.9, "kinetic_energy_and_motion": "C 99%; stretches Nb–C"}], "bulk_modulus_GPa": 219}, "structure": {"origin_choice": 2, "cell": {"a": 11.315}, "sites": [["Nb", "48f", 0.4289, 0.125, 0.125], ["Ni", "16c", 0, 0, 0], ["Ni", "32e", 0.2056, 0.2056, 0.2056], ["C", "16d", 0.5, 0.5, 0.5]], "relaxed_in": "r²SCAN", "starting_structure": "a calculated one from the Materials Project"}, "ground_state": {"method": "r²SCAN", "program": "dft", "energy_above_hull_meV_per_atom": 87, "magnetic_order": "ferromagnetic"}, "notes_on_the_results": {"notes": ["The line at 118 cm⁻¹ moves too unevenly on the two sides to have a single slope. Squeezing and stretching give Grüneisen parameters of −2.22 and −4.78. Any other figure for such a line is the mean of the two sides', and counts as no value.", "If it's really a metal, free electrons largely hide the infrared lines.", "A separate calculation of its harmonic spectrum, by frozen waves, found no imaginary mode at its own wavevectors.", "The remaining notes are on the crystal's structure and ground state.", "DFT often gives a metal weak moments that the real one lacks, so this one's may not be real."]}, "run_times": {"this_property": ["r²SCAN relaxation in a fixed cell, 3 runs (28 atoms, 6×6×6 k-mesh, spin-polarised): from 42 s (3 steps) to 78 s (4 steps) on 16 vCPUs (AMD EPYC), summing to 3.3 min.", "r²SCAN finite-difference Γ-point phonons with their ground state, 3 runs (28 atoms, 6×6×6 k-mesh, spin-polarised): 20 to 31 min each on 16 vCPUs (AMD EPYC), summing to 79 min.", "Together these used 22 vCPU-hours."]}}